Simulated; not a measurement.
{"formula": "Gd2Ir2Be", "space_group": "Immm", "property": "relaxed structure and formation energy", "method": {"name": "r²SCAN", "program": "our DFT code", "known_error": "On alloys and other crystals with few anions or none in our tests, it missed measured formation enthalpies by 0.05 eV per atom and volumes by 1.5% on average. Its competing phases and elements may have used any of our builds. Put on one zero, their energies agreed within 0.13 meV per atom in nine of ten, but about one magnetic run in fifty ended in another state."}, "notes": ["A learned potential took the relaxation's first steps, and DFT finished it. No distortion of lower symmetry was looked for, except any that an order of spins or orbitals brings, so the crystal may be unstable against one.", "The values with spin–orbit coupling rest on a further run, with no atom moved and the spins started along c. All the others leave it out. In our tests on six compounds, our DFT code and VASP differed by 0.01 eV per atom on average in the coupling's effect on the formation energy.", "The hull is built from a list of measured and predicted phases of these elements, in the same method. Most of those were relaxed by a learned potential and then loosely by DFT, which in a few left the potential's cell as it was.", "In our tests the cohesive energies of 22 transition metals missed by 0.4 eV per atom on average, and a compound carries its elements' errors in proportion.", "The states at the Fermi level are averaged over about 0.1 eV.", "The formation energy is relative to ferromagnetic hcp Gd, fcc Ir and hcp Be.", "Our list of phases has no other structure of this formula, so none was compared.", "r²SCAN can choose the wrong magnetic order in a metal."], "structure": {"cell": {"a": 3.784, "b": 5.803, "c": 8.691}, "sites": [["Gd", "4i", 0, 0, 0.3048], ["Ir", "4g", 0, 0.2436, 0], ["Be", "2b", 0, 0.5, 0.5]], "relaxed_in": "r²SCAN", "before_relaxation": {"source": "a guess, made by putting other elements into another crystal's structure, and relaxing or resizing it with learned potentials", "space_group": "Immm", "cell": {"a": 3.792, "b": 5.825, "c": 8.639}, "sites": [["Gd", "4i", 0, 0, 0.3051], ["Ir", "4g", 0, 0.2433, 0], ["Be", "2b", 0, 0.5, 0.5]]}}, "values": {"formation_energy_eV_per_atom": -0.751, "energy_above_hull_meV_per_atom": 0, "cohesive_energy_eV_per_atom": 5.97, "band_gap_eV": 0.0, "states_at_fermi_level_per_eV_per_atom": 0.44, "unenhanced_sommerfeld_coefficient_mJ_per_K2_per_mol_of_atoms": 1.04, "density_g_per_cm3": 12.32, "volume_Å3_per_atom": 19.08, "magnetic_order": "ferromagnetic", "kind_of_order_is_decided_in_this_method": true, "net_moment_μB_per_formula_unit": 14.51, "formation_energy_with_spin_orbit_eV_per_atom": -0.74, "band_gap_with_spin_orbit_eV": 0.0, "states_at_fermi_level_with_spin_orbit_per_eV_per_atom": 0.44, "dimensions_of_bonding": 3, "is_polar": false, "nearest_neighbours_Å": {"Ir–Be": 2.36, "Gd–Ir": 2.94}, "neighbours": {"Gd": "6 Ir (4 at 2.94 and 2 at 3.00 Å), 4 Be (2 at 3.25 and 2 at 3.36 Å) and 7 Gd (1 at 3.39, 4 at 3.59 and 2 at 3.78 Å)", "Ir": "2 Be at 2.36 Å (106° apart), 2 Ir at 2.83 and 2.98 Å and 6 Gd (4 at 2.94 and 2 at 3.00 Å)", "Be": "4 Ir at 2.36 Å and 8 Gd (4 at 3.25 and 4 at 3.36 Å)"}, "shortest_distances_of_other_pairs_Å": {"Be–Be": 3.78}, "lowest_mixture_of_other_formulas": [{"formula": "GdIr2Be2", "space_group": "I4/mmm", "share_of_atoms": 0.5, "formation_energy_eV_per_atom": -0.705, "structure_is_by_analogy": true}, {"formula": "Gd5Ir3", "space_group": "P4/ncc", "share_of_atoms": 0.457, "formation_energy_eV_per_atom": -0.761, "structure_is_by_analogy": true}, {"formula": "GdIr2", "space_group": "Fd-3m", "share_of_atoms": 0.043, "formation_energy_eV_per_atom": -0.828}], "energy_above_that_mixture_meV_per_atom": -15}, "notes_on_the_results": {"notes": ["The relaxed crystal is itself among the listed phases, one built by analogy with a form of Gd₂Ir₂Cd."]}, "run_times": {"relaxation_and_ground_state": ["The learned potential PET-OMat, first guess at the structure, which DFT may not use (5 atoms): 6 s on 4 vCPUs (AMD EPYC).", "Our DFT code, r²SCAN single point, 8 runs (spin-polarised): from 8 s (5 atoms, 320 k-points, light settings) to 19 s (5 atoms, 1,152 k-points) on 4 vCPUs, summing to 1.7 min.", "Our DFT code, r²SCAN single point, 9 runs (spin-polarised): from 5 s (10 atoms, 180 k-points, light settings) to 20 s (20 atoms, 288 k-points) on 16 vCPUs (AMD EPYC), summing to 90 s.", "Our DFT code, r²SCAN relaxation, 5 runs (spin-polarised): from 9 s (5 atoms, 864 k-points, 4 steps) to 34 s (20 atoms, 288 k-points, 5 steps) on 16 vCPUs, summing to 93 s.", "Our DFT code, r²SCAN single point with band energies (5 atoms, 1,152 k-points, bands at 356 k-points, spin-polarised): 12 s on 16 vCPUs (AMD EPYC).", "Our DFT code, r²SCAN single point with density of states (5 atoms, 288 k-points, 2,304-point k-mesh for the density of states, spin-polarised): 9 s on 16 vCPUs (AMD EPYC).", "Our DFT code, r²SCAN+SOC single point with density of states (5 atoms, 288 k-points, 2,304-point k-mesh for the density of states): 17 s on 16 vCPUs (AMD EPYC).", "Together these used 66 vCPU-minutes."]}}